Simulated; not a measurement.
{"formula": "AgAlSiO4", "space_group": "R3c", "property": "orbital make-up of the electronic states", "method": {"name": "r²SCAN, with Löwdin's projections of the states", "program": "our DFT code", "known_error": "In our tests on 61 crystals, our DFT code and VASP agreed within 0.05 eV on a centre and 1 point on a share nine times in ten, but another choice of orbitals often changes a share by 10 to 60% of itself, and typically moves a centre by 0.1 eV, or by 0.3 for an early metal's d and 0.7 for a metal's p."}, "notes": ["Our DFT code projects the states on free atoms' orbitals, made orthogonal by Löwdin's method, and our own script averages over energy, so counts and shares are approximate.", "A shell's centre is the mean energy of the middle 80% of its filled states, over all its element's atoms, and its marks are the means around their 10% and 90% points. Its count includes its share of the bonds, so a formally empty shell has one too.", "What a shell has below the lowest energy that is counted, as in the 2s bands of N, O and F, is left out, so its count can be short.", "Energies are from the valence-band top, and states are counted down to −12 eV. A shell may have gaps between its marks, so its centre is a mean and needn't be a level. Weight in a distant band can pull a mark far out, and the centre too.", "The shares of the highest filled and the lowest empty state are means over any states that are degenerate with them. Those within 0.3 eV can differ, since a flatter band nearby can outweigh that state.", "The remaining notes are on the crystal's structure and ground state.", "r²SCAN puts Cu's and Ag's filled d levels too high, so such a compound's gap is typically 0.8 to 1.5 eV too narrow, and can close."], "caution": "Some of these results are doubtful; see the notes after them.", "structure": {"cell": {"a": 12.929, "c": 15.785}, "sites": [["Ag", "18b", 0.0084, 0.5029, 0], ["Al", "18b", -0.0002, 0.2461, 0.0012], ["Si", "18b", 0.0008, 0.2505, 0.5011], ["O", "18b", 0.0345, 0.361, 0.5665], ["O", "18b", 0.0354, 0.3632, 0.073], ["O", "18b", 0.099, 0.2098, 0.5006], ["O", "18b", 0.1922, 0.3965, 0.1966]], "relaxed_in": "r²SCAN", "starting_structure": "a calculated one from the Materials Project"}, "values": {"filled_shells": {"Ag 4d": {"electrons_per_atom": 9.9, "centre_eV": -1.27, "lower_mark_eV": -3.1, "upper_mark_eV": -0.2}, "Al 3p": {"electrons_per_atom": 0.7, "centre_eV": -4.25, "lower_mark_eV": -6.4, "upper_mark_eV": -1.7}, "Si 3p": {"electrons_per_atom": 0.9, "centre_eV": -4.79, "lower_mark_eV": -6.1, "upper_mark_eV": -2.1}, "O 2p": {"electrons_per_atom": 5.2, "centre_eV": -3.3, "lower_mark_eV": -6.3, "upper_mark_eV": -0.9}}, "shares_within_0.3_eV_of_the_valence_band_top_percent": {"Ag 4d": 57, "O 2p": 40, "the rest": 2}, "shares_within_0.3_eV_of_the_conduction_band_bottom_percent": {"O 2p": 6, "Ag 4d": 2, "Al 3p": 1, "the rest": 90}, "shares_of_the_highest_filled_state_percent": {"Ag 4d": 52, "O 2p": 47, "the rest": 1}, "shares_of_the_lowest_empty_state_percent": {"O 2p": 4, "Ag 4d": 2, "the rest": 94}}, "ground_state": {"method": "r²SCAN", "program": "our DFT code", "energy_above_hull_meV_per_atom": 68, "magnetic_order": "none"}, "notes_on_the_results": {"notes": ["The rest of the states lies in shells that aren't named, such as most elements' outer s, or in no orbital, as between the atoms. At the conduction-band bottom it is so large that the named shells are a poor description. Most metals' empty p shells aren't projected on, so their neighbours' counts and shares take in part of that weight."]}, "run_times": {"this_property": ["Our DFT code, r²SCAN single point with density of states (42 atoms, 3×3×3 k-mesh, 6×6×6 k-mesh for the density of states): 1.9 min on 16 vCPUs (Intel Xeon)."]}}